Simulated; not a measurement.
{"formula": "Cr4AlGeC2", "space_group": "P-6m2", "property": "relaxed structure and formation energy", "method": {"name": "r²SCAN", "program": "dft", "known_error": "On magnetic metals in our tests, it missed measured formation enthalpies by 0.08 eV per atom and volumes by 2% on average. Its competing phases and elements may have used any of our builds. Put on one zero, their energies agreed within 0.13 meV per atom in nine of ten, but about one magnetic run in fifty ended in another state."}, "notes": ["A learned potential took the relaxation's first steps, and DFT finished it. No distortion of lower symmetry was looked for, except any that an order of spins or orbitals brings, so the crystal may be unstable against one.", "The hull is built from a list of measured and predicted phases of these elements, in the same method. Most of those were relaxed by a learned potential and then loosely by DFT, which in a few left the potential's cell as it was.", "In our tests the cohesive energies of 22 transition metals missed by 0.4 eV per atom on average, and a compound carries its elements' errors in proportion.", "The states at the Fermi level are averaged over about 0.1 eV.", "A label such as Cr1 counts that element's sites, in the structure's order.", "Our list of phases has no other structure of this formula, so none was compared.", "r²SCAN puts the magnetic metals Cr, Fe and Co too low in energy beside many of their compounds, so one that has been made can seem unstable, most of all where that element is among its competing phases. In our tests, the formation energies of CoSb, Co₂P, Zr₂Co, HfCo₂, FeGe, FeSi and Cr₃Si lay about 0.1 to 0.2 eV per atom above measured ones, but those of Pt's alloys with Cr or Fe (CrPt₃, FePt, FePt₃ and Fe₃Pt) lay about as far below.", "r²SCAN can give a metal moments that are too large, or that the real one lacks, and can choose the wrong order."], "caution": "Some of these results are doubtful; see the notes after them.", "structure": {"cell": {"a": 2.905, "c": 12.43}, "sites": [["Cr", "2g", 0, 0, 0.3422], ["Cr", "2h", "1/3", "2/3", 0.1684], ["Al", "1a", 0, 0, 0], ["Ge", "1d", "1/3", "2/3", 0.5], ["C", "2i", "2/3", "1/3", 0.2541]], "relaxed_in": "r²SCAN", "before_relaxation": {"source": "a calculated one, made by putting other elements into a structure from the Materials Project or the Crystallography Open Database and relaxing it with the learned potential PET-OMat", "space_group": "P-6m2", "cell": {"a": 2.895, "c": 12.312}, "sites": [["Cr", "2g", 0, 0, 0.3401], ["Cr", "2h", "1/3", "2/3", 0.1698], ["Al", "1a", 0, 0, 0], ["Ge", "1d", "1/3", "2/3", 0.5], ["C", "2i", "2/3", "1/3", 0.2543]]}}, "values": {"formation_energy_eV_per_atom": -0.072, "energy_above_hull_meV_per_atom": 12, "cohesive_energy_eV_per_atom": 4.65, "band_gap_eV": 0.0, "states_at_fermi_level_per_eV_per_atom": 0.47, "unenhanced_sommerfeld_coefficient_mJ_per_K2_per_mol_of_atoms": 1.11, "density_g_per_cm3": 6.06, "volume_Å3_per_atom": 11.35, "magnetic_order": "antiferromagnetic", "kind_of_order_is_decided_in_this_method": true, "net_moment_μB_per_formula_unit": 0.0, "dimensions_of_bonding": 3, "is_polar": false, "nearest_neighbours_Å": {"Cr–C": 1.99, "Cr–Ge": 2.58, "Cr–Al": 2.68}, "neighbours": {"Cr1": "3 C at 2.00 Å, 3 Ge at 2.58 Å and 9 Cr (3 at 2.73 and 6 at 2.90 Å)", "Cr2": "3 C at 1.99 Å, 3 Al at 2.68 Å and 9 Cr (3 at 2.73 and 6 at 2.90 Å)", "Al": "6 Cr at 2.68 Å and 6 Al at 2.90 Å [anticuboctahedron]", "Ge": "6 Cr at 2.58 Å and 6 Ge at 2.90 Å [anticuboctahedron]", "C": "6 Cr (3 at 1.99 and 3 at 2.00 Å) [CCr₆ octahedron, angles 87 to 94°]"}, "lowest_mixture_of_other_formulas": [{"formula": "Cr2GeC", "space_group": "P6_3/mmc", "share_of_atoms": 0.5, "formation_energy_eV_per_atom": -0.043, "structure_is_from": "the Materials Project"}, {"formula": "Cr4Al", "space_group": "I4/m", "share_of_atoms": 0.208, "formation_energy_eV_per_atom": -0.113, "structure_is_from": "Alexandria"}, {"formula": "CrAl", "space_group": "Pm-3m", "share_of_atoms": 0.167, "formation_energy_eV_per_atom": -0.232, "structure_is_by_analogy": true}, {"formula": "C", "share_of_atoms": 0.125}], "energy_above_that_mixture_meV_per_atom": 12}, "notes_on_the_results": {"notes": ["Through its 3 C, each Cr shares edges with 3 Cr, and corners with 9 Cr (Cr–C–Cr 93 to 179°). That count leaves out Al and Ge.", "The formation energy is relative to antiferromagnetic bcc Cr, fcc Al, diamond Ge and graphite.", "In its magnetic order, a distortion strains the crystal by up to 0.9% and shifts atoms by up to 0.04 Å, which is averaged out in the structure that is given."]}, "run_times": {"relaxation_and_ground_state": ["The learned potential PET-OMat, first guess at the structure, which DFT may not use (8 atoms): 11 s on 4 vCPUs (Intel Xeon).", "r²SCAN single point, 33 runs: from 7 s (8 atoms, 432 k-points, light settings) to 1.9 min (16 atoms, 468 k-points, spin-polarised) on 4 vCPUs, summing to 18 min.", "r²SCAN relaxation, 12 runs (spin-polarised): from 23 s (8 atoms, 507 k-points, 6 steps) to 86 s (16 atoms, 240 k-points, 6 steps) on 4 vCPUs, summing to 10 min.", "r²SCAN relaxation, 2 runs (8 atoms, 1,156 k-points, spin-polarised, 5 steps): 22 to 24 s each on 16 vCPUs (AMD EPYC).", "r²SCAN single point, 2 runs (16 atoms, spin-polarised, light settings): 1.8 min (288 k-points) and 6.3 min (216 k-points) on 4 vCPUs.", "r²SCAN relaxation (16 atoms, 338 k-points, spin-polarised, 6 steps): 5.7 min on 4 vCPUs (AMD EPYC).", "r²SCAN single point with band energies (16 atoms, 468 k-points, bands at 233 k-points, spin-polarised): 87 s on 4 vCPUs (AMD EPYC 9R45).", "Together these used 3.1 vCPU-hours."]}}